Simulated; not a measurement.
{"formula": "Ni3Te4", "space_group": "Fd-3m", "property": "plasma frequency and Fermi velocity", "method": {"name": "r²SCAN", "program": "The DFT code and BoltzTraP2 26.3.1", "known_error": "In our tests on 28 metals, its plasma frequencies missed the measured ones by 13% in the median and were mostly too high, most of all in the magnets Fe and FeSn, at 1.7 and 2.6 times the measured."}, "notes": ["BoltzTraP2 interpolated the bands from 35 irreducible k-points. The sums over the Fermi surface are at 300 K, without spin–orbit coupling. The plasma frequency is Drude's, unscreened. All electrons are taken to have one mean free path λ, which isn't calculated. Correlations that make electrons heavier are left out.", "These are the figures of the magnetic order that is given, and can change much with that order."], "caution": "The crystal's structure or ground state is in some doubt; see the notes after the results.", "structure": {"origin_choice": 2, "cell": {"a": 10.664}, "sites": [["Ni", "8a", 0.125, 0.125, 0.125], ["Ni", "16d", 0.5, 0.5, 0.5], ["Te", "32e", 0.2582, 0.2582, 0.2582]], "relaxed_in": "r²SCAN", "starting_structure": "a calculated one from the Open Quantum Materials Database"}, "values": {"plasma_frequency_eV": 3.69, "rms_fermi_velocity_1e5_m_per_s": 4.34, "resistivity_times_mean_free_path_1e-16_ohm_m2": 17.9}, "ground_state": {"method": "r²SCAN", "program": "dft", "energy_above_hull_meV_per_atom": 0, "magnetic_order": "ferromagnetic", "kind_of_order_is_decided_in_this_method": false}, "notes_on_the_results": {"notes": ["The mean plasma frequency is 2.76 eV for the majority spin and 2.45 eV for the minority spin, which add in squares. In these sums the two spins have 0.29 and 0.31 states per eV and atom, with root-mean-square velocities of 4.64 and 4.03 × 10⁵ m/s. With one relaxation time, the current's spin polarisation is 12%, in favour of the majority spin.", "The remaining notes are on the crystal's structure and ground state.", "The magnetic order is undecided, since the lowest states are too close to rank with confidence. DFT often gives a metal weak moments that the real one lacks, so this one's may not be real."]}, "run_times": {"this_property": ["r²SCAN single point with band energies, 3 runs (14 atoms, 7×7×7 k-mesh, spin-polarised): from 19 s (bands at 16 k-points) to 64 s (bands at 320 k-points) on 16 vCPUs (AMD EPYC), summing to 1.8 min.", "BoltzTraP2, band interpolation and Boltzmann transport, 2 runs (14 atoms, 15 bands): 6 s (16 irreducible k-points) and 7 s (35 irreducible k-points) on 4 vCPUs (AMD EPYC).", "Together these used 29 vCPU-minutes."]}}